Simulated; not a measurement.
{"material": "amorphous Si₀.₆Ho₀.₄O₁.₈ on monolayer MoTe₂", "family": "amorphous insulators on monolayer channels", "design": {"channel": "MoTe2", "host": "Si", "guest": "Ho", "share": 0.4, "nitrogen": 0}, "what": "one periodic stack of amorphous Si₀.₆Ho₀.₄O₁.₈ and monolayer MoTe₂, with two interfaces", "formula": "Ho22Mo12H8O103Si33Te24", "method": "A stack is periodic, with one perfect trigonal prismatic sheet of 12 formula units between the two faces of a film of the insulator. The film was melted and quenched alone by the learned potential PET-MAD, with every mass set to 25 u, and four hydrogens on each face, which extra anions balance (two H₂O in an oxide). Restraints kept it within 21 Å, the anions apart, and each hydrogen on an anion near its face. That potential, with D3's dispersion, laid the sheet on the film and set the stack's height. Then r²SCAN+rVV10 relaxed its atoms for up to about eight steps at Γ, and r²SCAN at one other k-point lined up the sheet and the film's middle by the potentials at their atoms. The insulator's edges are medians over 6 cells of the glass alone, which PET-MAD quenched and r²SCAN relaxed. They are from PBE0 with 1/ε∞ of exact exchange, in one snapshot of PET-MAD's zero-point and 300 K vibrations. The sheet is cut from the 2H crystal, as r²SCAN+rVV10 relaxes that. Its edges are the free sheet's in HSE06, each moved as spin–orbit coupling moves r²SCAN's. The code is our DFT code, but for the crystal, the spin–orbit shifts and the glass's ε∞, which are VASP's.", "check_against_measurements": {"summary": "This method failed its check, against 20 barriers for holes by photoemission on MoS₂ and WS₂ of one or more layers. A change of insulator was 1.31 eV off (root mean square), where 0.5 was allowed and predicting no change gives 1.28. The values were 1.0 eV off, and the worst, one each of TiO₂ and ZnO, 2.5 eV. Three changes of channel on silica were 0.95 eV off, against 0.57. Six conduction edges by internal photoemission were from 0.4 eV too low to 1.4 eV too high. These figures are from before hydrogen was tethered to the anions in the melt. The channel's gap, which the barrier for electrons subtracts, is unchecked, as are the density, the permittivity and the bonds.", "properties": {}}, "known_limit": "Where our DFT code holds a lanthanide's 4f shell in the core, it uses pslibrary's PAW files with an added f projector. That projector was set by agreement with VASP, so a repeat in VASP isn't wholly independent.", "caveats": ["The barriers rest on the dipoles of the film's faces, which the potential and the assumed amount of hydrogen set, and the standard errors leave that out. The potential feels no long-range field, and nothing keeps a film unpolarised. So a stack's barriers are for the film's middle, between faces whose own can differ by 2 eV. An insulator that is grown on a sheet may meet it quite differently, and its screening of the sheet's gap isn't included.", "A stack has a gap if r²SCAN gives it over 0.3 eV at its one k-point. The others are averaged in, and the mean is unsound if they are the majority.", "The learned potential treated Ho as Y. DFT has Ho with its 4f shell in the core, so the edges leave out any 4f levels.", "By our own rule, a cell is partly crystallised if its cations' strongest Bragg peak is over half a perfect crystal's. Glassy ones have 0.15 to 0.4 of it, and some lie between.", "The hybrid's gaps of these glasses can miss those of real films by about 2 eV either way. Silica's is 9.9 eV against a measured 8.9 (Afanas'ev and Stesmans, 2000).", "The quick quench leaves defects in some films, such as molecules of water, or silicon with under four anions."], "against_photoemission": "This very pair wasn't compared. In the check's SiO₂ on multilayer MoTe₂, the insulator's conduction edge over the channel's valence edge is 0.28 eV below one group's measured value. This design may miss by another amount.", "this_stack": {"electron_barrier_ev": 2.904, "hole_barrier_ev": 3.436, "r2scan_gap_at_one_k_point_ev": 1.522}, "mean_of_all_stacks": {"electron_barrier_ev": 2.459, "hole_barrier_ev": 3.882, "percent_with_a_gap": 93.75}, "partly_crystallised": false, "strongest_bragg_peak_of_the_cations": 0.19, "closest_pair_across_without_hydrogen": {"atoms": "Te–O", "angstrom": 2.93}, "hydrogens_on_no_anion": 0, "oxygens_with_two_or_more_hydrogens": 1, "silicons_with_under_four_anions": 0, "quench_ps": 13.8, "structure_from_learned_potential": {"lattice_angstrom": [[12.271, 0.0, 0.0], [-6.135, 10.627, 0.0], [0.0, 0.0, 27.799]], "sites_fractional": [["Mo", 0.1514, 0.6681, 0.0627], ["Te", 0.8179, 0.337, 0.9964], ["Te", 0.8172, 0.3332, 0.1261], ["Mo", 0.3171, 0.0015, 0.0609], ["Te", 0.9849, 0.6666, 0.999], ["Te", 0.984, 0.667, 0.1279], ["Mo", 0.1498, 0.1666, 0.0598], ["Te", 0.8174, 0.8348, 0.0004], ["Te", 0.8162, 0.8338, 0.1275], ["Mo", 0.3173, 0.501, 0.06], ["Te", 0.9815, 0.1664, 0.9962], ["Te", 0.9859, 0.1684, 0.1255], ["Mo", 0.4839, 0.8347, 0.0606], ["Te", 0.1482, 0.5008, 0.9973], ["Te", 0.1514, 0.4996, 0.1257], ["Mo", 0.4852, 0.3362, 0.0598], ["Te", 0.1486, 0.9974, 0.9964], ["Te", 0.1511, 0.0027, 0.1261], ["Mo", 0.6496, 0.6668, 0.0624], ["Te", 0.3172, 0.3336, 0.9952], ["Te", 0.3164, 0.3336, 0.1233], ["Mo", 0.8165, 0.0019, 0.0623], ["Te", 0.4854, 0.6676, 0.996], ["Te", 0.4818, 0.6672, 0.1256], ["Mo", 0.6518, 0.1689, 0.0601], ["Te", 0.3157, 0.8334, 0.9969], ["Te", 0.319, 0.8364, 0.126], ["Mo", 0.8169, 0.501, 0.0626], ["Te", 0.4837, 0.1675, 0.9956], ["Te", 0.4862, 0.1708, 0.124], ["Mo", 0.9842, 0.8335, 0.0631], ["Te", 0.6536, 0.5033, 0.9964], ["Te", 0.6487, 0.5002, 0.1268], ["Mo", 0.9829, 0.3336, 0.0612], ["Te", 0.6519, 0.0013, 0.9956], ["Te", 0.6483, 0.0017, 0.1251], ["O", 0.3084, 0.6495, 0.359], ["O", 0.9551, 0.1879, 0.6564], ["O", 0.1178, 0.0187, 0.6799], ["O", 0.9239, 0.2007, 0.286], ["Ho", 0.7035, 0.5103, 0.4449], ["Ho", 0.6245, 0.756, 0.4495], ["Si", 0.4641, 0.887, 0.8054], ["Ho", 0.5538, 0.2805, 0.3527], ["O", 0.7295, 0.428, 0.618], ["O", 0.971, 0.3149, 0.736], ["O", 0.434, 0.1381, 0.638], ["O", 0.0437, 0.5639, 0.7532], ["O", 0.0901, 0.3681, 0.3478], ["O", 0.0027, 0.5985, 0.5665], ["O", 0.6041, 0.2015, 0.5688], ["O", 0.4893, 0.41, 0.8669], ["Si", 0.8752, 0.687, 0.2829], ["O", 0.2161, 0.6322, 0.5165], ["O", 0.558, 0.6663, 0.8055], ["O", 0.3938, 0.1485, 0.394], ["Si", 0.8749, 0.4862, 0.3409], ["Si", 0.0416, 0.8904, 0.7102], ["Ho", 0.6235, 0.4018, 0.5587], ["Ho", 0.7472, 0.0121, 0.8568], ["O", 0.5156, 0.4219, 0.4107], ["O", 0.7443, 0.1835, 0.8512], ["Ho", 0.0111, 0.4515, 0.526], ["O", 0.5137, 0.7781, 0.2989], ["O", 0.4795, 0.9571, 0.2572], ["O", 0.7299, 0.6817, 0.4075], ["O", 0.5123, 0.0546, 0.4775], ["Ho", 0.032, 0.0703, 0.3721], ["O", 0.299, 0.4055, 0.3836], ["Ho", 0.3498, 0.1978, 0.4601], ["Si", 0.5904, 0.4501, 0.7294], ["O", 0.3516, 0.0956, 0.749], ["Si", 0.4008, 0.6408, 0.3218], ["O", 0.6635, 0.3794, 0.7093], ["O", 0.8122, 0.84, 0.503], ["O", 0.6452, 0.1994, 0.4043], ["O", 0.8233, 0.3671, 0.7865], ["O", 0.6553, 0.035, 0.5488], ["O", 0.8751, 0.9639, 0.3113], ["O", 0.7224, 0.8215, 0.8888], ["O", 0.9261, 0.6737, 0.4277], ["Si", 0.2651, 0.1913, 0.5663], ["Ho", 0.1363, 0.972, 0.2825], ["Ho", 0.6999, 0.7643, 0.3241], ["O", 0.7423, 0.6696, 0.2671], ["O", 0.8302, 0.695, 0.5764], ["O", 0.9384, 0.8996, 0.4191], ["Ho", 0.0283, 0.0889, 0.6195], ["O", 0.7522, 0.4556, 0.3734], ["Si", 0.6167, 0.2003, 0.4602], ["O", 0.8757, 0.8018, 0.8269], ["O", 0.0193, 0.7823, 0.5171], ["O", 0.5229, 0.4877, 0.5881], ["O", 0.1187, 0.3665, 0.4812], ["O", 0.805, 0.5312, 0.5135], ["O", 0.0189, 0.5176, 0.451], ["Si", 0.1212, 0.2401, 0.4938], ["Si", 0.9175, 0.6506, 0.5445], ["O", 0.8922, 0.5437, 0.6835], ["O", 0.9072, 0.6664, 0.7673], ["Si", 0.9927, 0.7869, 0.8033], ["Si", 0.0384, 0.6371, 0.4202], ["O", 0.6428, 0.7326, 0.5749], ["O", 0.0755, 0.7749, 0.7012], ["O", 0.6528, 0.5924, 0.7059], ["O", 0.6758, 0.8595, 0.3843], ["O", 0.5207, 0.1819, 0.2864], ["O", 0.8602, 0.908, 0.5991], ["O", 0.2754, 0.6025, 0.8855], ["Ho", 0.3311, 0.1843, 0.6873], ["O", 0.3967, 0.6422, 0.4559], ["Ho", 0.6851, 0.0357, 0.393], ["Si", 0.5575, 0.9625, 0.5048], ["O", 0.8109, 0.2997, 0.6707], ["O", 0.372, 0.1608, 0.8418], ["Si", 0.7276, 0.1904, 0.5488], ["Si", 0.4442, 0.4535, 0.3697], ["Ho", 0.1662, 0.6391, 0.8281], ["O", 0.015, 0.1361, 0.5282], ["O", 0.4442, 0.3652, 0.7212], ["O", 0.763, 0.0938, 0.7153], ["O", 0.3685, 0.3604, 0.2342], ["Si", 0.6886, 0.9571, 0.7392], ["O", 0.1351, 0.1447, 0.3041], ["O", 0.2429, 0.2329, 0.618], ["O", 0.5023, 0.6039, 0.353], ["Ho", 0.2792, 0.9446, 0.3865], ["O", 0.4964, 0.9527, 0.3546], ["Si", 0.4496, 0.1133, 0.5837], ["Ho", 0.2348, 0.3441, 0.3038], ["O", 0.8894, 0.1621, 0.3775], ["Si", 0.9693, 0.4111, 0.7751], ["O", 0.0704, 0.7533, 0.8405], ["O", 0.8854, 0.7472, 0.3401], ["O", 0.3717, 0.9758, 0.5623], ["Si", 0.4163, 0.0444, 0.2708], ["O", 0.5497, 0.897, 0.8534], ["O", 0.6908, 0.3777, 0.8579], ["Si", 0.6299, 0.4655, 0.8447], ["O", 0.1561, 0.046, 0.5599], ["O", 0.5736, 0.3014, 0.4755], ["Si", 0.424, 0.1077, 0.797], ["O", 0.3608, 0.7392, 0.8067], ["O", 0.8156, 0.004, 0.2257], ["O", 0.8915, 0.8301, 0.7006], ["O", 0.4119, 0.6097, 0.5481], ["Si", 0.7098, 0.2781, 0.8236], ["O", 0.7642, 0.9495, 0.7871], ["Si", 0.7708, 0.4069, 0.6695], ["Si", 0.5341, 0.5919, 0.5518], ["Si", 0.7926, 0.8024, 0.558], ["O", 0.4053, 0.2077, 0.5527], ["Ho", 0.4845, 0.6927, 0.8644], ["O", 0.4381, 0.3707, 0.3234], ["O", 0.2614, 0.2772, 0.5198], ["Si", 0.8001, 0.7502, 0.8788], ["Ho", 0.0319, 0.9655, 0.4935], ["O", 0.6922, 0.0137, 0.3032], ["Si", 0.8326, 0.0488, 0.2816], ["O", 0.5759, 0.2005, 0.7957], ["O", 0.0663, 0.9107, 0.7695], ["Ho", 0.7289, 0.7439, 0.6545], ["O", 0.3016, 0.9619, 0.307], ["Si", 0.36, 0.6701, 0.5086], ["O", 0.5528, 0.9349, 0.7582], ["O", 0.1226, 0.9563, 0.3595], ["Ho", 0.7199, 0.733, 0.7669], ["O", 0.742, 0.2326, 0.4909], ["O", 0.4323, 0.827, 0.5154], ["O", 0.7101, 0.5999, 0.8729], ["O", 0.6712, 0.8396, 0.7062], ["O", 0.87, 0.5514, 0.2907], ["Ho", 0.2057, 0.5087, 0.4137], ["O", 0.6372, 0.4914, 0.7869], ["O", 0.9977, 0.7906, 0.2559], ["Si", 0.5366, 0.9224, 0.3038], ["O", 0.5907, 0.5784, 0.5], ["O", 0.0536, 0.4384, 0.8221], ["O", 0.0124, 0.5845, 0.3648], ["O", 0.8643, 0.2847, 0.5672], ["O", 0.131, 0.1604, 0.4465], ["Si", 0.8823, 0.7608, 0.398], ["O", 0.1754, 0.7575, 0.4295], ["Ho", 0.2256, 0.8388, 0.5144], ["O", 0.9178, 0.7814, 0.9146], ["O", 0.6375, 0.939, 0.4647], ["Si", 0.8773, 0.2241, 0.6925], ["O", 0.3967, 0.9685, 0.8145], ["O", 0.2318, 0.9929, 0.468], ["O", 0.3245, 0.0506, 0.2271], ["O", 0.8668, 0.3512, 0.3323], ["Si", 0.9804, 0.6363, 0.7237], ["Si", 0.9429, 0.2754, 0.3379], ["O", 0.3398, 0.541, 0.2797], ["H", 0.7686, 0.0289, 0.2051], ["H", 0.3645, 0.12, 0.2048], ["H", 0.3937, 0.4487, 0.2301], ["H", 0.4289, 0.3648, 0.2583], ["H", 0.2273, 0.5254, 0.9032], ["H", 0.9826, 0.7714, 0.8981], ["H", 0.4345, 0.3202, 0.8598], ["H", 0.2819, 0.1226, 0.8401]]}, "structure_after_r2scan": {"lattice_angstrom": [[12.271, 0.0, 0.0], [-6.135, 10.627, 0.0], [0.0, 0.0, 27.799]], "sites_fractional": [["Mo", 0.1365, 0.667, 0.0629], ["Te", 0.8029, 0.3359, 0.9967], ["Te", 0.8024, 0.3332, 0.1268], ["Mo", 0.3025, 0.0014, 0.0616], ["Te", 0.9703, 0.6667, 0.999], ["Te", 0.9691, 0.6657, 0.1283], ["Mo", 0.1347, 0.1662, 0.0607], ["Te", 0.803, 0.8355, 0.0014], ["Te", 0.8018, 0.8329, 0.1281], ["Mo", 0.3017, 0.502, 0.0604], ["Te", 0.9664, 0.1657, 0.997], ["Te", 0.9721, 0.1697, 0.1268], ["Mo", 0.4696, 0.8347, 0.0614], ["Te", 0.1331, 0.5008, 0.9973], ["Te", 0.1365, 0.4997, 0.1268], ["Mo", 0.4705, 0.3367, 0.0603], ["Te", 0.1339, 0.9976, 0.997], ["Te", 0.137, 0.0027, 0.127], ["Mo", 0.6344, 0.6658, 0.0629], ["Te", 0.3016, 0.334, 0.9957], ["Te", 0.3018, 0.3352, 0.1238], ["Mo", 0.8023, 0.0025, 0.0636], ["Te", 0.4717, 0.6686, 0.9966], ["Te", 0.4669, 0.6669, 0.1265], ["Mo", 0.637, 0.1684, 0.061], ["Te", 0.3015, 0.8336, 0.9973], ["Te", 0.3037, 0.8356, 0.1267], ["Mo", 0.8019, 0.5003, 0.0626], ["Te", 0.4693, 0.1679, 0.9961], ["Te", 0.4709, 0.1711, 0.1244], ["Mo", 0.9705, 0.8334, 0.0636], ["Te", 0.6385, 0.5034, 0.9967], ["Te", 0.6341, 0.4993, 0.1274], ["Mo", 0.9687, 0.334, 0.0617], ["Te", 0.6382, 0.0015, 0.9968], ["Te", 0.6337, 0.0018, 0.1264], ["O", 0.315, 0.6462, 0.3597], ["O", 0.9559, 0.1857, 0.6565], ["O", 0.119, 0.0249, 0.6791], ["O", 0.93, 0.1977, 0.2879], ["Ho", 0.7093, 0.5085, 0.445], ["Ho", 0.6319, 0.7539, 0.4503], ["Si", 0.4633, 0.8957, 0.8055], ["Ho", 0.5578, 0.2782, 0.3547], ["O", 0.7379, 0.4287, 0.6153], ["O", 0.9803, 0.3255, 0.7338], ["O", 0.4352, 0.1401, 0.6359], ["O", 0.048, 0.573, 0.7525], ["O", 0.096, 0.366, 0.3499], ["O", 0.0134, 0.5984, 0.564], ["O", 0.6066, 0.1991, 0.5674], ["O", 0.4927, 0.4148, 0.8646], ["Si", 0.8826, 0.6875, 0.2843], ["O", 0.2218, 0.6262, 0.5148], ["O", 0.5529, 0.6701, 0.8045], ["O", 0.3991, 0.1452, 0.3956], ["Si", 0.88, 0.4842, 0.3415], ["Si", 0.0415, 0.8967, 0.7098], ["Ho", 0.6294, 0.3972, 0.5566], ["Ho", 0.7445, 0.0156, 0.8573], ["O", 0.5225, 0.4205, 0.4114], ["O", 0.7412, 0.185, 0.8473], ["Ho", 0.0179, 0.4494, 0.5244], ["O", 0.521, 0.7757, 0.3005], ["O", 0.484, 0.9541, 0.2601], ["O", 0.7348, 0.6785, 0.4085], ["O", 0.5162, 0.0503, 0.4764], ["Ho", 0.0322, 0.0636, 0.3731], ["O", 0.3056, 0.4054, 0.3848], ["Ho", 0.3521, 0.1916, 0.4614], ["Si", 0.5949, 0.458, 0.7268], ["O", 0.3525, 0.095, 0.7446], ["Si", 0.4074, 0.6369, 0.3225], ["O", 0.6719, 0.391, 0.7071], ["O", 0.8172, 0.8363, 0.5039], ["O", 0.6495, 0.196, 0.4036], ["O", 0.827, 0.3708, 0.7833], ["O", 0.6583, 0.0326, 0.549], ["O", 0.8786, 0.9609, 0.3123], ["O", 0.714, 0.8223, 0.8863], ["O", 0.9305, 0.67, 0.4285], ["Si", 0.2683, 0.1901, 0.5654], ["Ho", 0.1447, 0.9719, 0.2851], ["Ho", 0.705, 0.762, 0.325], ["O", 0.7503, 0.6711, 0.2684], ["O", 0.8406, 0.6932, 0.5761], ["O", 0.9432, 0.8967, 0.4208], ["Ho", 0.0309, 0.0889, 0.6188], ["O", 0.7575, 0.4527, 0.3744], ["Si", 0.6202, 0.1967, 0.4594], ["O", 0.872, 0.8042, 0.825], ["O", 0.0255, 0.7811, 0.5162], ["O", 0.5201, 0.4733, 0.5844], ["O", 0.1225, 0.3632, 0.4799], ["O", 0.8108, 0.5279, 0.513], ["O", 0.0235, 0.5144, 0.4508], ["Si", 0.1244, 0.2365, 0.4927], ["Si", 0.9247, 0.648, 0.5434], ["O", 0.9008, 0.5476, 0.6811], ["O", 0.9061, 0.6706, 0.7647], ["Si", 0.9894, 0.7892, 0.802], ["Si", 0.0435, 0.6348, 0.4205], ["O", 0.649, 0.7237, 0.5763], ["O", 0.0751, 0.7819, 0.6994], ["O", 0.6533, 0.601, 0.7038], ["O", 0.6882, 0.8598, 0.3859], ["O", 0.5247, 0.1783, 0.2896], ["O", 0.8644, 0.9059, 0.599], ["O", 0.2761, 0.6104, 0.885], ["Ho", 0.3342, 0.1884, 0.6848], ["O", 0.4052, 0.6409, 0.4551], ["Ho", 0.6903, 0.0324, 0.3947], ["Si", 0.5608, 0.9591, 0.5048], ["O", 0.8139, 0.3016, 0.6702], ["O", 0.3707, 0.1723, 0.8355], ["Si", 0.7316, 0.1881, 0.5483], ["Si", 0.4503, 0.452, 0.3709], ["Ho", 0.1663, 0.6454, 0.8288], ["O", 0.0186, 0.1332, 0.5276], ["O", 0.4492, 0.3677, 0.7183], ["O", 0.7695, 0.1023, 0.7181], ["O", 0.3584, 0.3281, 0.238], ["Si", 0.6896, 0.9649, 0.741], ["O", 0.141, 0.1412, 0.3081], ["O", 0.2444, 0.2328, 0.6166], ["O", 0.5102, 0.6021, 0.3538], ["Ho", 0.2834, 0.9426, 0.3886], ["O", 0.5016, 0.9466, 0.3578], ["Si", 0.4514, 0.111, 0.5821], ["Ho", 0.2392, 0.3402, 0.3064], ["O", 0.8936, 0.1594, 0.3791], ["Si", 0.9748, 0.4195, 0.7733], ["O", 0.0669, 0.7549, 0.8388], ["O", 0.8904, 0.7462, 0.3415], ["O", 0.3748, 0.9732, 0.5609], ["Si", 0.4206, 0.0411, 0.2736], ["O", 0.5486, 0.9037, 0.8532], ["O", 0.6952, 0.3844, 0.854], ["Si", 0.6328, 0.4715, 0.8422], ["O", 0.1591, 0.0445, 0.5597], ["O", 0.5774, 0.2979, 0.4749], ["Si", 0.4253, 0.1152, 0.7933], ["O", 0.3595, 0.748, 0.8067], ["O", 0.81, 0.0003, 0.2276], ["O", 0.8916, 0.8394, 0.7004], ["O", 0.4209, 0.6091, 0.5471], ["Si", 0.7111, 0.2829, 0.8199], ["O", 0.7609, 0.9512, 0.7887], ["Si", 0.7779, 0.4117, 0.6676], ["Si", 0.5397, 0.5858, 0.551], ["Si", 0.7989, 0.7965, 0.5588], ["O", 0.407, 0.204, 0.5503], ["Ho", 0.4815, 0.7008, 0.8632], ["O", 0.4415, 0.3662, 0.3251], ["O", 0.2645, 0.275, 0.5187], ["Si", 0.7964, 0.7555, 0.8771], ["Ho", 0.0362, 0.9627, 0.4939], ["O", 0.6971, 0.0135, 0.3066], ["Si", 0.8354, 0.0464, 0.2833], ["O", 0.5769, 0.2096, 0.7915], ["O", 0.0651, 0.9148, 0.7689], ["Ho", 0.7297, 0.7602, 0.6561], ["O", 0.3067, 0.958, 0.31], ["Si", 0.3666, 0.6674, 0.5077], ["O", 0.5535, 0.9443, 0.7586], ["O", 0.1264, 0.9515, 0.3615], ["Ho", 0.7142, 0.7349, 0.767], ["O", 0.7451, 0.2279, 0.4902], ["O", 0.4352, 0.8237, 0.5154], ["O", 0.7128, 0.6047, 0.8712], ["O", 0.6694, 0.8468, 0.7076], ["O", 0.8751, 0.5506, 0.2917], ["Ho", 0.2122, 0.5069, 0.4138], ["O", 0.6397, 0.5013, 0.7844], ["O", 0.0072, 0.7918, 0.2587], ["Si", 0.5415, 0.9191, 0.3065], ["O", 0.6006, 0.5784, 0.4994], ["O", 0.0574, 0.447, 0.8208], ["O", 0.0179, 0.5839, 0.365], ["O", 0.8687, 0.2837, 0.566], ["O", 0.1352, 0.1553, 0.4461], ["Si", 0.8873, 0.7583, 0.3993], ["O", 0.1802, 0.7552, 0.4309], ["Ho", 0.228, 0.8324, 0.5141], ["O", 0.9133, 0.7959, 0.9143], ["O", 0.642, 0.9342, 0.4656], ["Si", 0.8826, 0.2288, 0.6925], ["O", 0.3989, 0.9796, 0.8148], ["O", 0.2359, 0.9887, 0.4686], ["O", 0.3281, 0.0483, 0.2306], ["O", 0.8735, 0.3498, 0.333], ["Si", 0.9832, 0.6424, 0.722], ["Si", 0.9486, 0.2731, 0.3397], ["O", 0.346, 0.5346, 0.2813], ["H", 0.7616, 0.0268, 0.2085], ["H", 0.3657, 0.1199, 0.2091], ["H", 0.3904, 0.4108, 0.2239], ["H", 0.4222, 0.3422, 0.2625], ["H", 0.2292, 0.5371, 0.9048], ["H", 0.9776, 0.7806, 0.9007], ["H", 0.4371, 0.326, 0.8561], ["H", 0.2809, 0.1355, 0.8327]]}, "definitions": "The barrier for holes is the channel's valence edge less the insulator's, and that for electrons is the insulator's conduction edge less the channel's. By our own rule, the glass's valence edge passes over one filled level for every 20 anions, which in oxides usually puts it 0.2 to 0.7 eV under the highest, and with nitrogen can put it further. Its conduction edge passes over up to as many empty levels that are spread over fewer than ten atoms.", "run_times": ["r²SCAN and HSE06 on the channel in our DFT code, 2 runs (3 to 12 atoms): 17 to 235 s each on 16 vCPUs (AMD EPYC, Intel Xeon).", "melt, quench and vibrations of the glass with PET-MAD, 6 runs (112 atoms): 2,403 to 2,603 s each on 4 vCPUs (AMD EPYC).", "r²SCAN relaxation of the glass in our DFT code, 6 runs (112 atoms): 119 to 552 s each on 16 vCPUs (AMD EPYC, Intel Xeon).", "levels of the glass in our DFT code, once with HSE06 and twice with dielectric-dependent PBE0, 6 runs (112 atoms): 223 to 451 s each on 16 vCPUs (AMD EPYC, Intel Xeon).", "melt and quench of the film with PET-MAD, 16 runs (166 atoms): 2,408 to 3,387 s each on 4 vCPUs (AMD EPYC).", "relaxation of the sheet on the film with PET-MAD and D3, 16 runs (202 atoms): 438 to 1,472 s each on 4 vCPUs (AMD EPYC).", "r²SCAN+rVV10 relaxation of the stack in our DFT code, 16 runs (202 atoms): 120 to 511 s each on 16 vCPUs (AMD EPYC, Intel Xeon)."]}